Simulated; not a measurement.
{"formula": "InBr", "space_group": "Cmcm", "property": "relaxed structure and ground state", "method": {"name": "r²SCAN+rVV10", "program": "dft", "in_general": "The crystal is relaxed with density functional theory in a plane-wave PAW code, using r²SCAN+rVV10, with spin. That is r²SCAN, a meta-GGA functional, with the nonlocal rVV10 term for dispersion forces. DFT starts from a learned potential's guess (PET-MAD or PET-OMat) where that lies near the starting structure, and from the starting structure too where the guess goes far. A few collinear magnetic orders are tried wherever a moment survives, and the relaxation keeps the starting symmetry unless such an order lowers it. All this is at 0 K, for perfectly ordered crystals, without zero-point energy, spin–orbit coupling or a Hubbard U."}, "structure": {"cell": {"a": 4.515, "b": 12.204, "c": 4.516}, "sites": [["In", "4c", 0, 0.1041, 0.25], ["Br", "4c", 0, 0.3482, 0.25]], "relaxed_in": "r²SCAN+rVV10", "starting_structure": "a measured one from the Crystallography Open Database", "before_relaxation": {"space_group": "Cmcm", "cell": {"a": 4.46, "b": 12.39, "c": 4.73}, "sites": [["In", "4c", 0, 0.114, 0.25], ["Br", "4c", 0, 0.34, 0.25]]}}, "values": {"volume_Å3_per_atom": 31.11, "density_g_per_cm3": 5.2, "formation_energy_eV_per_atom": -0.741, "cohesive_energy_eV_per_atom": 2.81, "band_gap_eV": 0.99, "least_direct_gap_eV": 1.42, "magnetic_order": "none"}, "measured": ["Measured at an unlisted temperature: a = 4.460 Å, b = 12.390 Å and c = 4.730 Å (Wyckoff, Crystal Structures, volume 1, 1963; COD 9008982). The relaxed volume is 4.8% smaller. In the measured cell, the relaxed fractional coordinates put every atom within 0.13 Å of its measured place."], "notes_on_the_results": {"notes": ["Relaxed InBr: space group Cmcm, 4 atoms in the primitive cell, 31.11 Å³ per atom, 5.20 g/cm³", "Neighbours: In has 5 Br (1 at 2.98 and 4 at 3.25 Å) and 2 In at 3.40 Å [2 more Br at 3.85 Å]. Br has 5 In (1 at 2.98 and 4 at 3.25 Å).", "The strongest bonds, judged by their lengths, began as separate groups or atoms and now form a three-dimensional network. A bond that joins them, In–In, has shortened from 3.68 to 3.40 Å.", "Formation energy: −0.741 eV per atom, from fcc In (space group Fm-3m) and solid Br₂ (space group Cmce).", "Magnetism: no moments survive from a start with parallel spins.", "Band gap (r²SCAN+rVV10): 0.99 eV, indirect, from a point near k = (0.54, 0, 0) to a point near k = (0, 0.99, 0.32). The least direct gap is 1.42 eV, at a point near k = (0, 0.99, 0.32). Here k is in the reciprocal axes of the conventional cell."]}, "run_times": {"this_calculation": ["r²SCAN+rVV10 single point (4 atoms, 64 k-points, spin-polarised): 17 s on 4 vCPUs (Intel Xeon).", "r²SCAN+rVV10 relaxation, 2 runs (4 atoms): 20 s (288 k-points, 4 steps) and 51 s (64 k-points, 9 steps) on 4 vCPUs.", "r²SCAN+rVV10 single point with band energies, 4 runs (4 atoms, 72 k-points): from 5 s (bands at 11 k-points) to 7 s (bands at 44 k-points) on 4 vCPUs (AMD EPYC), summing to 25 s.", "Together these used 7.5 vCPU-minutes."]}}